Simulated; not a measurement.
{"material": "amorphous SiO₂/largely crystalline HfO₂ with an oxide layer of 75% Ra and 25% Ta", "family": "dipole layers between amorphous silica and largely crystalline hafnia", "design": {"dopant": "Ra", "codopant": "Ta", "share": 25}, "added_cations_1e14_per_cm2": {"Ra": 5.44, "Ta": 1.81}, "method": "Learned potentials made this structure. NEP89 quenched the two films, and PET-MAD relaxed them, and then, with every mass set to 25 u, melted the middle of the stack at 5000 K, held it at 3200 K for 4.5 ps, cooled it to 1400 K in 9 ps and then to 100 K, and relaxed it. r²SCAN at 500 eV (PAW, Γ point, dipole correction) then relaxed it for up to 12 steps, towards 0.12 eV/Å. Atoms tagged 0 stayed where the potentials put them, and those tagged 2 moved as one body. The undoped stacks' and crystalline oxides' values were calculated beforehand in the DFT code, with the same PAW files. A threshold shift is the vacuum step of a blank, which is the same stack with a layer of HfO₂, less this stack's.", "check_against_measurements": "This method missed its check: for six elements, differences between mean shifts were 0.32 V off, where 0.25 was allowed and predicting no change gives 0.44. That supports a large change's direction, and not its size. The other quantities are unchecked. No measured shift was compared for Ra.", "limits": "There is no silicon channel, gate metal or fixed charge, and the layer was put at the interface by hand. The potentials have no explicit long-range electrostatics. PET-MAD's energies favour large dipoles more than r²SCAN's do, so it probably exaggerates differences between layers. The slab's free faces can set its gap. The melt's height is fixed by an assumed volume for each oxide, which the added thickness mostly repeats.", "note": "This is one small glass. Its step scatters from glass to glass by 0.6 to 1.2 V, depending on the layer, so only the mean of many is a prediction. A state's shares are as the DFT code divides it among the atoms, and another division would give other shares.", "zero_of_the_shifts": "The blank only adds HfO₂ to HfO₂, which should shift nothing, yet its vacuum step lies 0.26 ± 0.05 V from that of the stack with no layer, for an unknown cause. So the zero of these shifts is unsure by about that much, and those from the blank were mostly more negative than the measured ones.", "threshold_shift_of_all_cells_V": {"mean": -0.951, "standard_error": 0.089, "cells": 128, "mean_from_the_stack_with_no_layer": -0.686}, "r2SCAN": {"vacuum_step_hafnia_less_silica_eV": -2.031, "slab_gap_eV": 3.421, "highest_filled_state_shares": {"Si": 0.03, "O": 0.93, "Hf": 0.0, "Ra": 0.04, "Ta": 0.0}, "lowest_empty_state_shares": {"Si": 0.0, "O": 0.4, "Hf": 0.6, "Ra": 0.0, "Ta": 0.0}, "threshold_shift_V": 0.764, "largest_force_left_eV_per_angstrom": 0.081, "dopants": {"Ra": {"effective_coordination_number": 5.69, "oxygen_bond_angstrom": 2.79, "share_of_its_oxygens_on_Si": 0.43, "share_of_its_oxygens_on_Hf": 0.39}, "Ta": {"effective_coordination_number": 4.17, "oxygen_bond_angstrom": 1.884, "share_of_its_oxygens_on_Si": 0.22, "share_of_its_oxygens_on_Hf": 0.33}}, "Si_O_Si_bridges": 46, "oxygens_on_one_Si": 5, "O_O_bonds": 0}, "structure_from_the_learned_potentials": {"cell_angstrom": [10.5, 10.5, 30.0], "elements": "Si O Si O O O O O O Si O O Si O O O Si O O O Si O O O Si O O O O O Si O Si Si Si Si Si Si O O O O O Si Si O O O Si O O Si O Si Si O O Si O Si O O O O Si O O O O O Si O O O O Hf O O O O Hf O O Hf O Hf Hf O O O O O Hf O Hf O Hf O Hf Hf Hf O Hf O Hf O Hf O Hf O O Hf O O Hf O Hf O O O O O O Hf Hf Hf Hf O O O O Hf O O O O O O O O O Hf O O O Ra O Ra Ra O O O O Ta O O O Ra Ra Ra Ta O O", "tags": "1101011001111011100000001111101011110001110010010010100110011011100100011222211212221212111121121112121222112221121122111211122112222222111122121111111111111111111", "positions_angstrom": [[7.373, 3.929, 13.329], [8.583, 0.41, 12.183], [9.562, 9.841, 6.476], [1.463, 8.659, 10.039], [8.583, 8.67, 5.868], [10.281, 0.207, 10.196], [1.5, 4.229, 12.204], [3.155, 3.699, 8.031], [9.185, 4.072, 5.771], [5.221, 2.858, 11.591], [3.166, 0.129, 9.972], [9.959, 8.762, 11.92], [8.0, 8.059, 9.584], [2.905, 9.26, 7.763], [3.911, 8.109, 10.11], [5.502, 6.63, 11.52], [2.861, 9.151, 9.394], [1.441, 1.63, 7.466], [7.373, 2.01, 5.95], [2.531, 6.176, 7.481], [7.741, 3.559, 6.402], [5.068, 5.57, 7.76], [2.299, 7.861, 5.54], [6.284, 1.317, 8.222], [3.261, 0.596, 11.524], [1.339, 3.072, 9.758], [9.577, 8.272, 9.331], [4.066, 3.919, 11.913], [8.218, 9.449, 14.033], [8.574, 0.166, 7.492], [8.361, 9.196, 12.375], [7.752, 3.458, 8.057], [3.992, 6.698, 10.918], [6.98, 2.495, 9.12], [2.953, 4.781, 12.784], [9.237, 1.212, 10.954], [7.122, 0.737, 6.965], [2.515, 6.272, 5.863], [0.587, 4.054, 7.486], [3.056, 9.99, 12.636], [7.567, 5.042, 12.207], [3.553, 5.56, 9.871], [2.121, 0.061, 5.562], [1.067, 1.28, 5.897], [7.11, 6.467, 11.634], [4.037, 5.784, 5.386], [10.129, 0.573, 5.563], [2.119, 1.724, 11.849], [3.575, 5.255, 8.315], [0.416, 9.106, 6.987], [10.16, 2.397, 11.602], [7.108, 8.424, 6.566], [7.663, 7.575, 12.687], [5.492, 5.781, 6.2], [1.964, 9.177, 6.437], [7.568, 9.112, 10.775], [3.133, 4.612, 14.337], [1.657, 3.068, 8.203], [7.347, 8.009, 8.126], [1.161, 2.926, 11.327], [5.901, 3.168, 10.137], [6.373, 9.893, 6.407], [3.1, 6.357, 12.242], [4.707, 1.328, 11.646], [10.468, 9.092, 10.383], [0.985, 2.749, 5.188], [1.237, 5.369, 5.315], [8.149, 1.88, 10.024], [6.233, 7.219, 5.934], [6.572, 4.59, 5.874], [0.334, 4.105, 5.886], [7.753, 6.567, 10.173], [0.281, 9.761, 20.131], [2.353, 8.195, 22.991], [0.59, 3.262, 24.806], [4.102, 7.081, 23.278], [5.847, 5.675, 22.792], [2.301, 3.823, 19.585], [5.85, 3.837, 19.209], [7.606, 0.455, 24.743], [5.995, 0.351, 20.617], [4.098, 3.266, 24.805], [0.596, 0.452, 24.749], [4.095, 1.83, 23.28], [7.072, 4.576, 14.818], [0.602, 7.078, 23.285], [9.2, 5.718, 20.675], [7.593, 3.264, 24.802], [9.341, 7.288, 19.337], [2.477, 6.584, 19.052], [3.756, 9.164, 17.735], [6.267, 2.891, 12.824], [9.344, 4.414, 24.379], [5.502, 1.115, 18.842], [5.842, 5.363, 20.686], [2.34, 0.418, 22.794], [9.364, 0.614, 20.6], [2.446, 0.154, 16.005], [7.853, 3.173, 19.26], [2.343, 4.413, 24.38], [4.069, 7.927, 19.273], [5.845, 2.946, 22.984], [2.564, 5.397, 20.735], [4.094, 5.705, 24.746], [0.591, 1.828, 23.277], [4.108, 8.513, 24.806], [7.359, 8.036, 19.244], [5.555, 9.006, 20.077], [5.846, 4.415, 24.374], [7.601, 8.514, 24.804], [5.852, 8.198, 22.983], [4.074, 0.694, 17.189], [9.72, 1.929, 15.838], [9.344, 5.674, 22.799], [0.82, 7.938, 19.459], [7.63, 4.402, 20.927], [9.354, 9.666, 24.375], [9.355, 8.196, 22.991], [2.67, 1.115, 18.949], [4.108, 1.344, 21.09], [5.737, 6.63, 19.002], [0.606, 8.511, 24.812], [7.542, 8.248, 17.333], [4.079, 2.785, 19.47], [2.143, 0.329, 20.659], [7.597, 1.83, 23.273], [5.854, 9.663, 24.375], [7.502, 6.896, 21.088], [4.214, 4.202, 21.069], [5.849, 0.421, 22.792], [7.592, 5.707, 24.751], [7.601, 7.081, 23.279], [4.098, 0.455, 24.748], [2.343, 2.942, 22.994], [9.35, 0.421, 22.788], [2.338, 5.67, 22.796], [2.578, 8.908, 20.27], [5.386, 0.385, 15.815], [0.666, 6.488, 21.046], [0.848, 8.651, 14.883], [0.596, 5.703, 24.756], [2.353, 9.664, 24.38], [7.86, 9.847, 20.021], [9.344, 2.948, 22.986], [9.947, 4.768, 16.094], [4.756, 5.053, 16.214], [3.863, 2.749, 17.382], [9.148, 7.243, 15.337], [7.777, 0.195, 16.571], [9.158, 1.634, 18.934], [4.13, 6.758, 21.126], [7.642, 3.222, 17.215], [9.487, 4.375, 19.248], [8.73, 3.504, 15.673], [0.909, 8.235, 17.522], [3.487, 7.658, 15.514], [8.72, 3.147, 13.733], [0.928, 2.952, 17.657], [5.094, 9.083, 13.834], [0.531, 0.481, 13.815], [2.17, 8.754, 16.169], [0.614, 1.613, 21.158], [7.542, 1.706, 21.042]]}, "structure_after_r2SCAN": {"cell_angstrom": [10.5, 10.5, 30.0], "elements": "Si O Si O O O O O O Si O O Si O O O Si O O O Si O O O Si O O O O O Si O Si Si Si Si Si Si O O O O O Si Si O O O Si O O Si O Si Si O O Si O Si O O O O Si O O O O O Si O O O O Hf O O O O Hf O O Hf O Hf Hf O O O O O Hf O Hf O Hf O Hf Hf Hf O Hf O Hf O Hf O Hf O O Hf O O Hf O Hf O O O O O O Hf Hf Hf Hf O O O O Hf O O O O O O O O O Hf O O O Ra O Ra Ra O O O O Ta O O O Ra Ra Ra Ta O O", "tags": "1101011001111011100000001111101011110001110010010010100110011011100100011222211212221212111121121112121222112221121122111211122112222222111122121111111111111111111", "positions_angstrom": [[7.449, 3.854, 13.389], [8.626, 0.3, 12.139], [9.562, 9.841, 6.476], [1.516, 8.596, 10.003], [8.583, 8.67, 5.868], [10.32, 0.127, 10.152], [1.533, 4.189, 12.173], [3.155, 3.699, 8.031], [9.185, 4.072, 5.771], [5.28, 2.83, 11.614], [3.218, 0.096, 9.966], [10.035, 8.648, 11.856], [8.044, 7.975, 9.563], [2.905, 9.26, 7.763], [3.971, 8.073, 10.098], [5.556, 6.555, 11.495], [2.914, 9.121, 9.394], [1.441, 1.63, 7.466], [7.373, 2.01, 5.95], [2.531, 6.176, 7.481], [7.741, 3.559, 6.402], [5.068, 5.57, 7.76], [2.299, 7.861, 5.54], [6.284, 1.317, 8.222], [3.344, 0.559, 11.522], [1.35, 3.034, 9.756], [9.616, 8.189, 9.274], [4.1, 3.882, 11.85], [8.454, 9.287, 14.007], [8.574, 0.166, 7.492], [8.461, 9.087, 12.348], [7.752, 3.458, 8.057], [4.034, 6.66, 10.916], [7.032, 2.464, 9.133], [2.994, 4.721, 12.751], [9.292, 1.131, 10.94], [7.122, 0.737, 6.965], [2.515, 6.272, 5.863], [0.587, 4.054, 7.486], [3.166, 9.92, 12.603], [7.616, 4.964, 12.244], [3.552, 5.545, 9.867], [2.121, 0.061, 5.562], [1.067, 1.28, 5.897], [7.166, 6.372, 11.612], [4.037, 5.784, 5.386], [10.129, 0.573, 5.563], [2.187, 1.671, 11.851], [3.575, 5.255, 8.315], [0.416, 9.106, 6.987], [10.219, 2.294, 11.611], [7.108, 8.424, 6.566], [7.707, 7.481, 12.667], [5.492, 5.781, 6.2], [1.964, 9.177, 6.437], [7.629, 9.01, 10.762], [3.2, 4.487, 14.289], [1.657, 3.068, 8.203], [7.347, 8.009, 8.126], [1.206, 2.855, 11.332], [6.008, 3.157, 10.186], [6.373, 9.893, 6.407], [3.155, 6.313, 12.243], [4.785, 1.297, 11.618], [10.513, 9.014, 10.322], [0.985, 2.749, 5.188], [1.237, 5.369, 5.315], [8.223, 1.817, 9.986], [6.233, 7.219, 5.934], [6.572, 4.59, 5.874], [0.334, 4.105, 5.886], [7.812, 6.473, 10.147], [0.467, 9.232, 20.092], [2.546, 7.577, 23.045], [0.783, 2.644, 24.86], [4.295, 6.464, 23.331], [6.041, 5.057, 22.846], [2.44, 3.263, 19.689], [6.012, 3.315, 19.249], [7.799, -0.163, 24.797], [6.194, -0.199, 20.656], [4.291, 2.648, 24.858], [0.79, -0.165, 24.802], [4.289, 1.213, 23.333], [7.236, 4.479, 14.897], [0.795, 6.461, 23.338], [9.385, 5.148, 20.706], [7.787, 2.647, 24.856], [9.53, 6.731, 19.412], [2.679, 6.033, 19.098], [3.946, 8.676, 17.824], [6.262, 2.886, 12.907], [9.537, 3.796, 24.433], [5.71, 0.604, 18.911], [6.028, 4.819, 20.705], [2.533, -0.2, 22.848], [9.543, 0.07, 20.606], [2.597, -0.257, 16.098], [8.013, 2.646, 19.233], [2.537, 3.796, 24.433], [4.254, 7.403, 19.312], [6.039, 2.328, 23.038], [2.739, 4.853, 20.772], [4.288, 5.088, 24.799], [0.785, 1.21, 23.331], [4.301, 7.896, 24.86], [7.561, 7.504, 19.27], [5.731, 8.47, 20.131], [6.04, 3.798, 24.427], [7.795, 7.896, 24.858], [6.046, 7.58, 23.036], [4.258, 0.201, 17.237], [9.87, 1.633, 15.763], [9.538, 5.056, 22.852], [0.999, 7.384, 19.464], [7.808, 3.838, 20.938], [9.548, 9.049, 24.429], [9.548, 7.578, 23.044], [2.855, 0.585, 19.037], [4.299, 0.788, 21.17], [5.929, 6.111, 19.028], [0.8, 7.893, 24.865], [7.799, 7.824, 17.415], [4.236, 2.251, 19.528], [2.321, -0.243, 20.696], [7.79, 1.212, 23.327], [6.048, 9.046, 24.428], [7.688, 6.316, 21.156], [4.399, 3.667, 21.113], [6.042, -0.196, 22.846], [7.786, 5.089, 24.805], [7.795, 6.464, 23.332], [4.292, -0.163, 24.801], [2.536, 2.324, 23.048], [9.544, -0.197, 22.841], [2.531, 5.052, 22.85], [2.744, 8.336, 20.339], [5.542, -0.052, 15.863], [0.857, 5.927, 21.11], [1.029, 8.283, 14.904], [0.789, 5.085, 24.81], [2.546, 9.046, 24.433], [8.049, 9.272, 20.148], [9.537, 2.331, 23.04], [10.075, 4.435, 16.162], [4.825, 4.612, 16.23], [4.004, 2.253, 17.47], [9.301, 6.881, 15.109], [7.994, -0.192, 16.564], [9.296, 1.08, 18.939], [4.327, 6.207, 21.184], [7.771, 2.797, 17.204], [9.65, 3.828, 19.257], [8.87, 3.199, 15.676], [1.16, 7.685, 17.557], [3.698, 7.322, 15.495], [8.785, 3.015, 13.714], [1.108, 2.416, 17.667], [5.191, 8.835, 13.757], [0.658, 0.16, 13.773], [2.342, 8.334, 16.181], [0.79, 1.027, 21.231], [7.745, 1.144, 21.121]]}, "run_times": ["melt and quench of 2 cells with the learned potential PET-MAD, 64 runs (163 atoms): 2,093 to 5,482 s each on 4 vCPUs (AMD EPYC, Intel Xeon).", "r²SCAN relaxation, 128 runs (163 atoms): 359 to 2,235 s each on 16 vCPUs (AMD EPYC, Intel Xeon).", "HSE06 single point, 4 runs (163 atoms): 521 to 1,198 s each on 16 vCPUs (AMD EPYC, Intel Xeon)."]}